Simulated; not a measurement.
{"formula": "Y5In4Al", "space_group": "P4/mmm", "property": "relaxed structure and formation energy", "method": {"name": "r²SCAN", "program": "dft", "known_error": "On alloys and other crystals with few anions or none in our tests, it missed measured formation enthalpies by 0.05 eV per atom and volumes by 1.5% on average. Its competing phases and elements may have used any of our builds. Put on one zero, their energies agreed within 0.13 meV per atom in nine of ten, but about one magnetic run in fifty ended in another state."}, "notes": ["DFT took every step of the relaxation. No distortion of lower symmetry was looked for, except any that an order of spins or orbitals brings, so the crystal may be unstable against one.", "The hull is built from a list of measured and predicted phases of these elements, in the same method. Most of those were relaxed by a learned potential and then loosely by DFT, which in a few left the potential's cell as it was.", "In our tests the cohesive energies of 22 transition metals missed by 0.4 eV per atom on average, and a compound carries its elements' errors in proportion.", "The states at the Fermi level are averaged over about 0.1 eV.", "A label such as Y1 counts that element's sites, in the structure's order.", "The formation energy is relative to hcp Y (ferromagnetic in r²SCAN, unlike the real metal; the moments lower that metal by about 40 meV per Y atom), tetragonal In and fcc Al.", "Our list of phases has no other structure of this formula, so none was compared."], "structure": {"cell": {"a": 3.705, "c": 18.834}, "sites": [["Y", "1a", 0, 0, 0], ["Y", "2g", 0, 0, 0.2044], ["Y", "2g", 0, 0, 0.4066], ["In", "2h", 0.5, 0.5, 0.1022], ["In", "2h", 0.5, 0.5, 0.3056], ["Al", "1d", 0.5, 0.5, 0.5]], "relaxed_in": "r²SCAN", "before_relaxation": {"source": "a calculated one from the Alexandria database", "space_group": "P4/mmm", "cell": {"a": 3.679, "c": 19.262}, "sites": [["Y", "1a", 0, 0, 0], ["Y", "2g", 0, 0, 0.2056], ["Y", "2g", 0, 0, 0.4081], ["In", "2h", 0.5, 0.5, 0.1029], ["In", "2h", 0.5, 0.5, 0.3068], ["Al", "1d", 0.5, 0.5, 0.5]]}}, "values": {"formation_energy_eV_per_atom": -0.567, "energy_above_hull_meV_per_atom": 41, "cohesive_energy_eV_per_atom": 3.95, "band_gap_eV": 0.0, "states_at_fermi_level_per_eV_per_atom": 0.43, "unenhanced_sommerfeld_coefficient_mJ_per_K2_per_mol_of_atoms": 1.02, "density_g_per_cm3": 5.98, "volume_Å3_per_atom": 25.86, "magnetic_order": "none", "dimensions_of_bonding": 3, "is_polar": false, "nearest_neighbours_Å": {"Y–Al": 3.16, "Y–In": 3.24}, "neighbours": {"Y1": "8 In at 3.25 Å and 4 Y at 3.71 Å", "Y2": "8 In (4 at 3.24 and 4 at 3.25 Å) and 6 Y (4 at 3.71, 1 at 3.81 and 1 at 3.85 Å)", "Y3": "4 Al at 3.16 Å, 4 In at 3.24 Å and 6 Y (1 at 3.52, 4 at 3.71 and 1 at 3.81 Å)", "In1": "8 Y at 3.25 Å and 4 In at 3.71 Å", "In2": "8 Y at 3.24 Å, 1 Al at 3.66 Å and 4 In at 3.71 Å", "Al": "8 Y at 3.16 Å [cube]"}, "shortest_distances_of_other_pairs_Å": {"Al–Al": 3.71}, "lowest_mixture_of_other_formulas": [{"formula": "YIn", "space_group": "Cmcm", "share_of_atoms": 0.6, "formation_energy_eV_per_atom": -0.621, "structure_is_by_analogy": true}, {"formula": "Y3In2", "space_group": "I4/mcm", "share_of_atoms": 0.25, "formation_energy_eV_per_atom": -0.592, "structure_is_by_analogy": true}, {"formula": "YAl2", "space_group": "Fd-3m", "share_of_atoms": 0.15, "formation_energy_eV_per_atom": -0.581, "structure_is_from": "the Materials Project"}], "energy_above_that_mixture_meV_per_atom": 41, "lower_form_from_a_second_start": {"space_group": "P4/mmm", "cell": {"a": 3.446, "c": 21.699}, "sites": [["Y", "1a", 0, 0, 0], ["Y", "2g", 0, 0, 0.2035], ["Y", "2g", 0, 0, 0.4072], ["In", "2h", 0.5, 0.5, 0.1016], ["In", "2h", 0.5, 0.5, 0.3044], ["Al", "1d", 0.5, 0.5, 0.5]]}}, "notes_on_the_results": {"notes": ["Started from a learned potential's guess instead, DFT relaxes the crystal into another form, with space group P4/mmm and 25.77 Å³ per atom, which is 4 meV per atom lower. That form is antiferromagnetic, with moments of up to 0.21 μB within atomic spheres.", "Neighbours in that form: Y1 has 8 In at 3.29 Å and 4 Y at 3.45 Å [cuboctahedron]. Y2 has 8 In (4 at 3.28 and 4 at 3.29 Å) and 4 Y at 3.45 Å [cuboctahedron]. Y3 has 4 Al at 3.16 Å, 4 In at 3.30 Å and 4 Y at 3.45 Å [cuboctahedron]. In1 has 8 Y at 3.29 Å and 4 In at 3.45 Å [cuboctahedron]. In2 has 8 Y (4 at 3.28 and 4 at 3.30 Å) and 4 In at 3.45 Å [cuboctahedron]. Al has 8 Y at 3.16 Å. The shortest Al–Al distance is 3.45 Å.", "The other values and the later notes are of the crystal, and not of that form.", "The YIn in the mixture lies 17 meV per atom below a measured form, which is in space group Pm-3m (COD 1539397).", "The relaxed crystal is itself among the listed phases, one from Alexandria.", "No lower state came from starting with parallel or opposed spins."]}, "run_times": {"relaxation_and_ground_state": ["The learned potential PET-MAD, first guess at the structure, which DFT may not use (10 atoms): 14 s on 4 vCPUs (AMD EPYC).", "r²SCAN single point, 20 runs (10 atoms): from 8 s (128 k-points, light settings) to 32 s (128 k-points, spin-polarised, light settings) on 4 vCPUs (AMD EPYC), summing to 6.3 min.", "r²SCAN single point, 15 runs (spin-polarised): from 8 s to 69 s (both of those: 20 atoms, 64 k-points, light settings) on 16 vCPUs (AMD EPYC), summing to 5.0 min.", "r²SCAN relaxation, 2 runs (10 atoms, 144 k-points): 9 s (4 steps) and 18 s (spin-polarised, 6 steps) on 16 vCPUs (AMD EPYC).", "r²SCAN relaxation (10 atoms, 50 k-points, 4 steps): 13 s on 4 vCPUs (AMD EPYC).", "r²SCAN single point with band energies (10 atoms, 256 k-points, bands at 100 k-points): 10 s on 16 vCPUs (AMD EPYC).", "Together these used 2.0 vCPU-hours."]}}